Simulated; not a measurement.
{"formula": "BeGeN2", "space_group": "I-42d", "property": "point defect", "of": {"defect": "Mn on Ge's site"}, "method": {"name": "r²SCAN supercell at one k-point, searched from several starting structures in PBEsol, corrected for its size, and set against HSE06's band edges", "program": "VASP 6.6.1, with our DFT code for the band edges and the permittivity, and pydefect 0.10.1 for the correction", "known_error": "Twenty-nine levels of Ti to Cu, nearly all in tetrahedral semiconductors, were 0.2 eV from measured ones on average, but both in gaps of over 3.5 eV were 0.8 too high; formation energies were 0.5 eV off for Schottky and Frenkel pairs, nearly all in halides, and a like calculation of neutral oxygen vacancies was 0.8 eV off."}, "notes": ["Charges from +3 to −3 were calculated, in a supercell of 96 atoms whose images lie 9.8 Å apart. There, at one mean-value k-point, away from Γ, VASP relaxed 35 defect structures with PBEsol, and then, with r²SCAN, the best at each charge that the defect held. A relaxation stops, often at its first step in the second functional, once it is predicted to gain under 4 meV more in the first or 8 meV in the second, and that gain is counted. One that runs out of steps may have up to 50 meV left. The size correction (after Kumagai and Oba) uses a static permittivity of 8.9 to 9.5 by axis.", "Where Mn has a partly filled d or f shell, its levels are less sure, since r²SCAN misplaces such a shell.", "The remaining notes are on the crystal's structure and ground state.", "The gap in r²SCAN is typically 20 to 30% too narrow, by our tests."], "caution": "Some of these results are doubtful; see the notes after them.", "values": {"host_band_gap_eV": 4.46, "stable_charges": [1, 0, -1, -2], "transition_levels": [{"charges": "+1/0", "above_valence_band_eV": 2.02, "below_conduction_band_eV": 2.44}, {"charges": "0/-1", "above_valence_band_eV": 2.47, "below_conduction_band_eV": 1.99}, {"charges": "-1/-2", "above_valence_band_eV": 3.26, "below_conduction_band_eV": 1.2}], "formation_energy_with_fermi_level_at_valence_band_top_eV": {"+3": 0.35, "+2": -0.11, "+1": -0.17, "0": 1.85, "-1": 4.32, "-2": 7.58}, "formation_energy_with_fermi_level_in_mid_gap_eV": 1.85, "growth_for_these_energies": {"chemical_potentials_from_elements_at_0_K_eV": {"Mn": -0.47, "Ge": 0.0}, "in_equilibrium_with": ["elemental Ge", "solid Be₃N₂ from the Materials Project", "solid Mn₃N₂ from the Materials Project"]}, "unpaired_electrons": {"+1": 2, "0": 3, "-1": 4, "-2": 5}, "capture_of_a_carrier": {"charge_before": 1, "captures": "electron", "zero_phonon_line_eV": 2.44, "relaxation_energy_eV": 0.65, "mean_phonon_energy_meV": 92, "huang_rhys_factor": null, "classical_barrier_to_nonradiative_capture_eV": null, "emission_peak_if_radiative_eV": 1.79, "emission_width_at_300_K_eV": 0.6}}, "structure": {"cell": {"a": 4.177, "c": 8.429}, "sites": [["Be", "4a", 0, 0, 0], ["Ge", "4b", 0, 0, 0.5], ["N", "8d", 0.2321, 0.25, 0.125]], "relaxed_in": "r²SCAN", "starting_structure": "a calculated one from the Alexandria database"}, "ground_state": {"method": "r²SCAN", "program": "our DFT code", "energy_above_hull_meV_per_atom": 0, "magnetic_order": "none"}, "notes_on_the_results": {"notes": ["Aligned by the mean electrostatic potential, HSE06's valence-band top lies 0.60 eV below r²SCAN's, and its conduction-band bottom 0.07 eV above r²SCAN's, whose gap is 3.79 eV with the supercell's settings. Unless it is said below, a deep level stays put while those edges move, so its depth changes by that edge's shift.", "At a charge of +1, with two unpaired electrons and 89% of the atoms' spin on one Mn, it has 4 N at 1.80 Å, where Ge had 4 N at 1.86 Å. At a charge of 0, with three unpaired electrons and 92% of the atoms' spin on one Mn, it has 4 N at 1.87 Å, where Ge had 4 N at 1.86 Å. At a charge of −1, with four unpaired electrons and 95% of the atoms' spin on one Mn, it has 4 N at 1.94 Å, where Ge had 4 N at 1.86 Å. At a charge of −2, with five unpaired electrons and 93% of the atoms' spin on one Mn, it has 4 N at 2.02 Å, where Ge had 4 N at 1.86 Å.", "By these energies the crystal can't form from N₂ at 1000 K and 1 bar (−1.03 eV for N), so the growth that needs the least of that gas is taken, whether or not it is the best.", "At a charge of +1 the defect can capture an electron from the conduction-band bottom, which frees 2.44 eV. The atoms then move, by 1.1 amu^½ Å in mass-weighted distance, and give 0.65 eV to phonons, so the emission peaks at 1.79 eV. Of that relaxation, 0.19 eV is the correction for the cell's size, mostly for the ions' polarisation beyond it. The motion and its forces are only those within the cell. By the forces that set off that motion, the phonons' mean energy is 92 meV. That makes the band 0.58 eV wide at half its height in the cold, and 0.60 eV at 300 K. The classical barrier to capture and the Huang–Rhys factor are too sensitive to the small forces that were left on the initial structure to be given. Any error in HSE06's gap passes into these energies. Stiff modes rule the phonons' mean energy, so a Huang–Rhys factor made from it would be a lower bound. This isn't the light of a transition within Mn's own d or f shells, which wasn't calculated. In our tests in GaN, this method's emission peaks were 0.15 to 0.9 eV too low.", "Elemental Mn is taken as antiferromagnetic, body-centred cubic δ-Mn. That came out below α-Mn, the real form at room temperature, in the collinear magnetic orders that we calculated. With the Fermi level less than 0.17 eV above the valence-band top, or less than 0.67 eV below the conduction-band bottom, its energy is below zero, so it would form until it had pushed the Fermi level back.", "The size correction reaches 1.8 eV, so the energy at a charge of +3 is less sure. Only the nearest neighbours are listed, so longer bonds may be left out. HSE06 often makes so wide a gap too narrow, by a few tenths of an eV or, in the widest, by over 2 eV, so levels may lie further from one edge or both than is given, and one just inside the true gap may be missed. The edges' error also passes into the formation energies of charged states, and of those with a shallow or localised carrier.", "Another form of this crystal is 3 meV per atom lower, so this one may be unstable to a distortion that this supercell can't hold."]}, "run_times": {"this_property": ["Our DFT code, r²SCAN single point (8 atoms, 128 k-points): 6 s on 4 vCPUs (AMD EPYC).", "Our DFT code, HSE06 single point with band energies (8 atoms, 75 k-points, bands at 1 k-point): 10 s on 16 vCPUs (AMD EPYC).", "Our DFT code, r²SCAN single point with band energies (8 atoms, 245 k-points, bands at 4 k-points): 4 s on 4 vCPUs (AMD EPYC).", "Our DFT code, r²SCAN DFPT Γ-point phonons, permittivity and Born charges with their ground state (8 atoms, 128 k-points, further k-points of its own for the field's response): 21 s on 4 vCPUs (AMD EPYC).", "pydefect, finite-size charge corrections, 38 runs: 2 to 3 s each on 4 vCPUs (AMD EPYC), summing to 87 s.", "Its runs, timed or not, include those on the perfect crystal, and any on an element, but not those behind its hull of competing phases."]}}